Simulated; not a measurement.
{"formula": "Ba2FeNbO6", "space_group": "P-3m1", "property": "magnetic ordering temperature, exchange couplings and magnons", "method": {"name": "r²SCAN+U (U = 2.5 eV on Fe) fit to collinear orders' energies, with a classical Monte Carlo", "program": "The DFT code and UppASD 6.0.2", "known_error": "On oxides and fluorides with a U it was mostly too low, and came within a quarter of the measured ordering temperature for 7 of 9 in our first test but only 1 of 11 in a second, where it gave 0.1 to 2 times the measured one, and it was far too high for a ferromagnetic iodide."}, "notes": ["These values belong to the calculated collinear order, which may well not be the real one, and another order would have others.", "The couplings are from the energies of collinear orders, with the relaxed crystal held. 12 runs were made, in cells of up to 60 atoms. The k-meshes have 12 to 36 points.", "The model leaves out anisotropy, which can hold a collinear order against a small gain.", "The Curie–Weiss temperature is much rougher than an ordering temperature, and can have the wrong sign where couplings compete.", "A coupling's neighbours are the number of such pairs that an atom of its first site has, on average.", "With the same couplings, quantum spins S would have mean-field and Curie–Weiss temperatures (S + 1)/S times as large as these classical ones.", "With a U the couplings and magnons may still be too strong. Classical spins order too low, which can hide that in the temperature.", "An element's sites are numbered as they come in the structure.", "The remaining notes are on the crystal's structure and ground state.", "In our tests on oxides, the gap in r²SCAN with a U missed measured ones by 0.5 eV on average, and was about as often too wide as too narrow.", "r²SCAN+U can choose the wrong magnetic order, or give one to a crystal that really has none."], "caution": "Some of these results are doubtful; see the notes after them.", "values": {"curie_temperature_K": null, "mean_field_temperature_K": null, "curie_weiss_temperature_K": -52, "model_keeps_the_order": false, "magnon_bandwidth_meV": null, "mean_spins_with_what_they_induce_μB": {"Fe1": 5.0, "Fe2": 5.0}, "chief_couplings": [{"pair": "Fe2–Fe2", "distance_Å": 5.42, "neighbours": 3, "spins": "opposed", "J_meV": -2.36}, {"pair": "Fe2–Fe2", "distance_Å": 5.81, "neighbours": 6, "spins": "parallel", "J_meV": -0.26}, {"pair": "Fe2–Fe2", "distance_Å": 7.94, "neighbours": 3, "spins": "opposed", "J_meV": -3.34}, {"pair": "Fe1–Fe1", "distance_Å": 5.81, "neighbours": 6, "spins": "parallel", "J_meV": -0.73}, {"pair": "Fe1–Fe2", "distance_Å": 6.0, "neighbours": 6, "spins": "half opposed", "J_meV": 0.12}, {"pair": "Fe1–Fe2", "distance_Å": 8.35, "neighbours": 6, "spins": "half opposed", "J_meV": 0.01}]}, "structure": {"cell": {"a": 5.809, "c": 14.207}, "sites": [["Ba", "2c", 0, 0, 0.2493], ["Ba", "2d", "1/3", "2/3", 0.0949], ["Ba", "2d", "1/3", "2/3", 0.3978], ["Fe", "1a", 0, 0, 0], ["Fe", "2d", "1/3", "2/3", 0.6498], ["Nb", "1b", 0, 0, 0.5], ["Nb", "2d", "1/3", "2/3", 0.844], ["O", "6i", 0.1625, 0.8375, 0.5804], ["O", "6i", 0.1674, 0.8326, 0.9181], ["O", "6i", 0.4854, 0.5146, 0.7519]], "relaxed_in": "r²SCAN+U (U = 2.5 eV on Fe)", "starting_structure": "a calculated one from the Alexandria database"}, "ground_state": {"method": "r²SCAN+U", "program": "dft", "energy_above_hull_meV_per_atom": 22, "magnetic_order": "ferrimagnetic", "kind_of_order_is_decided_in_this_method": false}, "notes_on_the_results": {"notes": ["They are fitted to E = −Σ J e·e over pairs of unit vectors, so a positive J favours parallel spins. There are 6 couplings, out to 8.4 Å, which take in those of longer bonds. The fit misses the energies by 0.02 meV per spin, where those energies span 13 meV per spin. One of the orders lies 0.98 meV per spin below the calculated order.", "All of one atom's couplings add up to: Fe1 −4.38, Fe2 +15.5 meV. In such a sum each counts as positive where it favours this order. In the model, parallel spins lie 11 meV per spin above this order, with the structure held.", "Cooled in UppASD, the model ends in a spiral or canted state, 1.1 meV per spin below this order. That gain is 19.9% of the cooled state's energy. In that state the Fe1–Fe1 pairs at 5.81 Å that are parallel in this order have a mean cosine of −0.48, and the Fe1–Fe2 pairs at 6.00 Å that are opposed in this order have a mean cosine of +0.12.", "In a classical Monte Carlo (UppASD) the cooled state orders at 36 K, against 60 K in mean field. Since that state isn't the collinear order that was calculated, neither of its temperatures is given as a value. In one direction its order has next to no stiffness, since its layers or chains are hardly coupled or since couplings cancel, and a lone layer or chain of such spins never quite orders. So the Monte Carlo's figure is only an estimate: the temperature at which the order spreads across the finite sample that was simulated, or across one of its layers. Whether and where the real crystal orders would depend on its anisotropy and on quantum fluctuations, which are left out. In a ferrimagnet the Curie–Weiss temperature describes only the susceptibility far above the transition, and says little about the transition itself.", "The remaining notes are on the crystal's structure and ground state.", "The crystal lies 22 meV per atom above another structure of this formula, one from the Materials Project in space group Fm-3m.", "The magnetic order is undecided, since the lowest states are too close to rank with confidence."]}, "run_times": {"this_property": ["r²SCAN+U single point, 3 runs (30 atoms, 36 k-points, spin-polarised): 24 to 34 s each on 4 vCPUs (AMD EPYC), summing to 83 s.", "r²SCAN+U single point, 9 runs (60 atoms, spin-polarised): from 14 s to 32 s (both of those: 12 k-points) on 16 vCPUs (AMD EPYC), summing to 3.2 min.", "UppASD, classical Heisenberg Monte Carlo temperature scan with the model's ground state (3 spins and 27 couplings per cell, supercells of some thousands of spins): 79 s on 16 vCPUs (AMD EPYC).", "Together these used 78 vCPU-minutes."]}}